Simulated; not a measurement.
{"formula": "Ba2CuIrO6", "space_group": "I4/m", "property": "electronic permittivity and Born charges", "method": {"name": "HSE06 perturbation theory, with the ions held, on the structure from r²SCAN, in its magnetic order and averaged over that order's domains", "program": "dft", "known_error": "In our tests of HSE06 on 15 magnetic insulators, beside four in which it gave no value or didn't finish, the electronic permittivity was typically 6% from the measured one, and no crystal's mean error was much over 10%, except in two compounds of Eu, whose values were 20 and 51% too high, but no tested crystal had a moment on a 4d or 5d metal."}, "notes": ["The indices and the reflectance, at normal incidence, hold well below the gap and above the vibrations, and the polarisability is by Clausius and Mossotti's relation. A single permittivity is a mean over directions, and the single index and the reflectance follow from the mean electronic permittivity. The principal indices are listed lowest first, and the birefringence is their spread.", "Tensors have x along a and y in the plane of a and b, and a Born tensor is that of the atom at its site's listed position, with a row for each direction of the field. An element's sites are numbered in the structure's order.", "The structure's stability wasn't tested in HSE06.", "The values leave out spin–orbit coupling.", "The remaining notes are on the crystal's structure and ground state.", "The magnetic orders were compared without spin–orbit coupling, which is strong on Ir, and can change which is lowest.", "r²SCAN can choose the wrong magnetic order, or give one to a crystal that really has none."], "caution": "Some of these results are doubtful; see the notes after them.", "structure": {"cell": {"a": 5.53, "c": 8.709}, "sites": [["Ba", "4d", 0, 0.5, 0.25], ["Cu", "2a", 0, 0, 0], ["Ir", "2b", 0, 0, 0.5], ["O", "4e", 0, 0, 0.2785], ["O", "8h", 0.2308, 0.2727, 0]], "relaxed_in": "r²SCAN", "starting_structure": "a calculated one, made by putting other elements into a structure from the Materials Project or the Crystallography Open Database and relaxing it with the learned potential PET-OMat"}, "values": {"electronic_permittivity": 6.05, "refractive_index": 2.46, "principal_refractive_indices": [2.311, 2.531, 2.531], "birefringence": 0.219, "reflectance_below_the_gap": 0.178, "electronic_polarisability_Å3_per_formula_unit": 19.9, "electronic_permittivity_tensor": [[6.41, 0, 0], [0, 6.41, 0], [0, 0, 5.34]], "born_charges_e": [{"site": "Ba", "mean": 2.79, "tensor": [[2.72, -0.04, 0], [0.04, 2.72, 0], [0, 0, 2.92]]}, {"site": "Cu", "mean": 3.42, "tensor": [[3.86, 0.13, 0], [-0.13, 3.86, 0], [0, 0, 2.52]]}, {"site": "Ir", "mean": 6.78, "tensor": [[7.19, -0.36, 0], [0.36, 7.19, 0], [0, 0, 5.96]]}, {"site": "O1", "mean": -2.54, "tensor": [[-1.89, -0.03, 0], [0.03, -1.89, 0], [0, 0, -3.85]]}, {"site": "O2", "mean": -2.67, "tensor": [[-3.46, -1.38, 0], [-1.57, -2.9, 0], [0, 0, -1.66]]}]}, "ground_state": {"method": "r²SCAN", "program": "dft", "energy_above_hull_meV_per_atom": 14, "magnetic_order": "antiferromagnetic"}, "notes_on_the_results": {"notes": ["Where the gap without exact exchange is narrow or closed, as it is here, HSE06's electronic permittivity can be far off.", "The remaining notes are on the crystal's structure and ground state.", "In its magnetic order, a distortion shifts atoms by up to 0.03 Å, which is averaged out in the structure that is given.", "Without a U, the gap in r²SCAN of a compound with moments on an open d shell can be several times too narrow."]}, "run_times": {"this_property": ["HSE06 single point (20 atoms, 32 k-points, spin-polarised): 2.0 min on 16 vCPUs (Intel Xeon).", "HSE06 DFPT permittivity and Born charges with their ground state (20 atoms, 32 k-points, further k-points of its own for the field's response, spin-polarised): 17 min on 32 vCPUs (Intel Xeon).", "Together these used 9.5 vCPU-hours."]}}